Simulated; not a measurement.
{"formula": "GdBiO4", "space_group": "P2_1/c", "property": "infrared spectrum", "method": {"name": "r²SCAN, from the harmonic vibrations at Γ and the Born charges, with those charges from Berry phases, and with the electronic permittivity in HSE06", "program": "dft", "known_error": "In our tests of r²SCAN on 200 measured infrared and Raman lines of 41 crystals, half of the frequencies were within 1.6% and nine in ten within 7%, soft ones worst, but no intensity was compared with a measurement; none of those tests was on a magnet."}, "notes": ["In our tests HSE06's electronic permittivity was 5% below the measured one in MnO, and 7 to 25% below PBEsol+U's in four oxides.", "By symmetry, the optical modes are 18Ag + 18Bg, seen in Raman spectra alone; and 17Au + 16Bu, seen in infrared spectra alone.", "Only a few kinds of bond are examined in naming a mode's motion, so it may also stretch others.", "The lines are at their harmonic, transverse frequencies. Stability away from Γ wasn't calculated. Intensities are areas, averaged over directions and for a mole of the formula as it's written. A relative one has the largest as 100, and is null where symmetry forbids the line. Brackets give the direction of the field that is absorbed. Only the main shares of the kinetic energy are given.", "The values leave out spin–orbit coupling.", "The remaining notes are on the crystal's structure and ground state.", "The gap in r²SCAN is typically 20 to 30% too narrow, by our tests.", "r²SCAN can choose the wrong magnetic order, or give one to a crystal that really has none."], "caution": "The crystal's structure or ground state is in some doubt; see the notes after the results.", "values": {"infrared_active_lines": 33, "strongest_line_cm-1": 388, "its_intensity_km_per_mol": 804, "total_intensity_km_per_mol": 4893, "highest_polar_longitudinal_frequency_cm-1": 668, "lines": [{"frequency_cm-1": 63, "symmetry": "Bg", "relative_intensity": null, "raman_active": true, "kinetic_energy": "Gd 55%, Bi 35%"}, {"frequency_cm-1": 72, "symmetry": "Ag", "relative_intensity": null, "raman_active": true, "kinetic_energy": "Bi 75%, Gd 19%"}, {"frequency_cm-1": 86, "symmetry": "Au (∥ b)", "relative_intensity": 7, "raman_active": false, "kinetic_energy": "Gd 77%, O 23%"}, {"frequency_cm-1": 91, "symmetry": "Ag", "relative_intensity": null, "raman_active": true, "kinetic_energy": "Gd 71%, Bi 16%"}, {"frequency_cm-1": 97, "symmetry": "Bg", "relative_intensity": null, "raman_active": true, "kinetic_energy": "Bi 54%, Gd 32%"}, {"frequency_cm-1": 101, "symmetry": "Bu (⊥ b)", "relative_intensity": 3, "raman_active": false, "kinetic_energy": "Gd 53%, Bi 37%"}, {"frequency_cm-1": 103, "symmetry": "Ag", "relative_intensity": null, "raman_active": true, "kinetic_energy": "Bi 65%, Gd 25%"}, {"frequency_cm-1": 113, "symmetry": "Au (∥ b)", "relative_intensity": 12, "raman_active": false, "kinetic_energy": "O 50%, Gd 26%, Bi 25%"}, {"frequency_cm-1": 115, "symmetry": "Bg", "relative_intensity": null, "raman_active": true, "kinetic_energy": "Gd 58%, Bi 35%"}, {"frequency_cm-1": 124, "symmetry": "Ag", "relative_intensity": null, "raman_active": true, "kinetic_energy": "Gd 78%, Bi 20%"}, {"frequency_cm-1": 124, "symmetry": "Bu (⊥ b)", "relative_intensity": 4, "raman_active": false, "kinetic_energy": "Gd 80%"}, {"frequency_cm-1": 126, "symmetry": "Ag", "relative_intensity": null, "raman_active": true, "kinetic_energy": "Gd 80%, Bi 18%"}, {"frequency_cm-1": 136, "symmetry": "Au (∥ b)", "relative_intensity": 0, "raman_active": false, "kinetic_energy": "Bi 49%, Gd 41%"}, {"frequency_cm-1": 143, "symmetry": "Bg", "relative_intensity": null, "raman_active": true, "kinetic_energy": "Gd 50%, O 31%, Bi 19%"}, {"frequency_cm-1": 145, "symmetry": "Bu (⊥ b)", "relative_intensity": 15, "raman_active": false, "kinetic_energy": "Gd 63%, O 22%"}, {"frequency_cm-1": 145, "symmetry": "Ag", "relative_intensity": null, "raman_active": true, "kinetic_energy": "Bi 70%, O 21%"}, {"frequency_cm-1": 149, "symmetry": "Au (∥ b)", "relative_intensity": 0, "raman_active": false, "kinetic_energy": "Bi 43%, Gd 38%, O 19%"}, {"frequency_cm-1": 151, "symmetry": "Bu (⊥ b)", "relative_intensity": 3, "raman_active": false, "kinetic_energy": "Bi 77%, O 16%"}, {"frequency_cm-1": 154, "symmetry": "Au (∥ b)", "relative_intensity": 0, "raman_active": false, "kinetic_energy": "Gd 45%, Bi 35%, O 20%"}, {"frequency_cm-1": 156, "symmetry": "Bg", "relative_intensity": null, "raman_active": true, "kinetic_energy": "Bi 49%, O 31%, Gd 20%"}, {"frequency_cm-1": 179, "symmetry": "Bu (⊥ b)", "relative_intensity": 15, "raman_active": false, "kinetic_energy": "O 79%"}, {"frequency_cm-1": 179, "symmetry": "Au (∥ b)", "relative_intensity": 0, "raman_active": false, "kinetic_energy": "O 82%, Bi 17%"}, {"frequency_cm-1": 180, "symmetry": "Bg", "relative_intensity": null, "raman_active": true, "kinetic_energy": "Gd 41%, Bi 39%, O 20%"}, {"frequency_cm-1": 209, "symmetry": "Ag", "relative_intensity": null, "raman_active": true, "kinetic_energy": "O 96%"}, {"frequency_cm-1": 215, "symmetry": "Bu (⊥ b)", "relative_intensity": 13, "raman_active": false, "kinetic_energy": "O 94%"}, {"frequency_cm-1": 223, "symmetry": "Au (∥ b)", "relative_intensity": 9, "raman_active": false, "kinetic_energy": "O 73%, Bi 20%"}, {"frequency_cm-1": 230, "symmetry": "Bg", "relative_intensity": null, "raman_active": true, "kinetic_energy": "O 68%, Gd 22%"}, {"frequency_cm-1": 233, "symmetry": "Bu (⊥ b)", "relative_intensity": 11, "raman_active": false, "kinetic_energy": "O 73%, Bi 22%"}, {"frequency_cm-1": 240, "symmetry": "Ag", "relative_intensity": null, "raman_active": true, "kinetic_energy": "O 85%"}, {"frequency_cm-1": 246, "symmetry": "Au (∥ b)", "relative_intensity": 15, "raman_active": false, "kinetic_energy": "Bi 41%, O 39%, Gd 20%"}, {"frequency_cm-1": 251, "symmetry": "Bg", "relative_intensity": null, "raman_active": true, "kinetic_energy": "O 67%, Bi 22%"}, {"frequency_cm-1": 268, "symmetry": "Bu (⊥ b)", "relative_intensity": 40, "raman_active": false, "kinetic_energy": "O 94%"}, {"frequency_cm-1": 280, "symmetry": "Au (∥ b)", "relative_intensity": 0, "raman_active": false, "kinetic_energy": "O 95%"}, {"frequency_cm-1": 288, "symmetry": "Ag", "relative_intensity": null, "raman_active": true, "kinetic_energy": "O 97%"}, {"frequency_cm-1": 290, "symmetry": "Bg", "relative_intensity": null, "raman_active": true, "kinetic_energy": "O 90%"}, {"frequency_cm-1": 305, "symmetry": "Ag", "relative_intensity": null, "raman_active": true, "kinetic_energy": "O 91%"}, {"frequency_cm-1": 311, "symmetry": "Bu (⊥ b)", "relative_intensity": 78, "raman_active": false, "kinetic_energy": "O 94%"}, {"frequency_cm-1": 325, "symmetry": "Bg", "relative_intensity": null, "raman_active": true, "kinetic_energy": "O 92%"}, {"frequency_cm-1": 330, "symmetry": "Ag", "relative_intensity": null, "raman_active": true, "kinetic_energy": "O 96%"}, {"frequency_cm-1": 338, "symmetry": "Au (∥ b)", "relative_intensity": 0, "raman_active": false, "kinetic_energy": "O 97%"}, {"frequency_cm-1": 357, "symmetry": "Au (∥ b)", "relative_intensity": 74, "raman_active": false, "kinetic_energy": "O 90%", "motion": "stretches Bi–O"}, {"frequency_cm-1": 363, "symmetry": "Bg", "relative_intensity": null, "raman_active": true, "kinetic_energy": "O 97%"}, {"frequency_cm-1": 373, "symmetry": "Ag", "relative_intensity": null, "raman_active": true, "kinetic_energy": "O 96%", "motion": "stretches Bi–O"}, {"frequency_cm-1": 388, "symmetry": "Bu (⊥ b)", "relative_intensity": 100, "raman_active": false, "kinetic_energy": "O 93%"}, {"frequency_cm-1": 394, "symmetry": "Bu (⊥ b)", "relative_intensity": 2, "raman_active": false, "kinetic_energy": "O 98%"}, {"frequency_cm-1": 397, "symmetry": "Bg", "relative_intensity": null, "raman_active": true, "kinetic_energy": "O 92%"}, {"frequency_cm-1": 417, "symmetry": "Au (∥ b)", "relative_intensity": 35, "raman_active": false, "kinetic_energy": "O 97%"}, {"frequency_cm-1": 423, "symmetry": "Bg", "relative_intensity": null, "raman_active": true, "kinetic_energy": "O 92%"}, {"frequency_cm-1": 430, "symmetry": "Ag", "relative_intensity": null, "raman_active": true, "kinetic_energy": "O 99%"}, {"frequency_cm-1": 439, "symmetry": "Au (∥ b)", "relative_intensity": 32, "raman_active": false, "kinetic_energy": "O 97%"}, {"frequency_cm-1": 442, "symmetry": "Ag", "relative_intensity": null, "raman_active": true, "kinetic_energy": "O 96%", "motion": "stretches Bi–O"}, {"frequency_cm-1": 460, "symmetry": "Bu (⊥ b)", "relative_intensity": 36, "raman_active": false, "kinetic_energy": "O 95%", "motion": "stretches Bi–O"}, {"frequency_cm-1": 470, "symmetry": "Ag", "relative_intensity": null, "raman_active": true, "kinetic_energy": "O 99%"}, {"frequency_cm-1": 473, "symmetry": "Bg", "relative_intensity": null, "raman_active": true, "kinetic_energy": "O 98%", "motion": "stretches Bi–O"}, {"frequency_cm-1": 492, "symmetry": "Bu (⊥ b)", "relative_intensity": 38, "raman_active": false, "kinetic_energy": "O 98%", "motion": "stretches Bi–O"}, {"frequency_cm-1": 503, "symmetry": "Bg", "relative_intensity": null, "raman_active": true, "kinetic_energy": "O 98%", "motion": "stretches Bi–O"}, {"frequency_cm-1": 517, "symmetry": "Au (∥ b)", "relative_intensity": 0, "raman_active": false, "kinetic_energy": "O 99%"}, {"frequency_cm-1": 543, "symmetry": "Au (∥ b)", "relative_intensity": 4, "raman_active": false, "kinetic_energy": "O 98%", "motion": "stretches Bi–O"}, {"frequency_cm-1": 561, "symmetry": "Bg", "relative_intensity": null, "raman_active": true, "kinetic_energy": "O 98%", "motion": "stretches Bi–O"}, {"frequency_cm-1": 561, "symmetry": "Ag", "relative_intensity": null, "raman_active": true, "kinetic_energy": "O 98%", "motion": "stretches Bi–O"}, {"frequency_cm-1": 576, "symmetry": "Au (∥ b)", "relative_intensity": 16, "raman_active": false, "kinetic_energy": "O 98%", "motion": "stretches Bi–O"}, {"frequency_cm-1": 589, "symmetry": "Bu (⊥ b)", "relative_intensity": 35, "raman_active": false, "kinetic_energy": "O 98%", "motion": "stretches Bi–O"}, {"frequency_cm-1": 592, "symmetry": "Ag", "relative_intensity": null, "raman_active": true, "kinetic_energy": "O 97%", "motion": "stretches Bi–O"}, {"frequency_cm-1": 594, "symmetry": "Bg", "relative_intensity": null, "raman_active": true, "kinetic_energy": "O 97%", "motion": "stretches Bi–O"}, {"frequency_cm-1": 616, "symmetry": "Bu (⊥ b)", "relative_intensity": 5, "raman_active": false, "kinetic_energy": "O 99%", "motion": "stretches Bi–O"}, {"frequency_cm-1": 625, "symmetry": "Bu (⊥ b)", "relative_intensity": 5, "raman_active": false, "kinetic_energy": "O 98%", "motion": "stretches Bi–O"}, {"frequency_cm-1": 627, "symmetry": "Ag", "relative_intensity": null, "raman_active": true, "kinetic_energy": "O 97%", "motion": "stretches Bi–O"}, {"frequency_cm-1": 645, "symmetry": "Bg", "relative_intensity": null, "raman_active": true, "kinetic_energy": "O 100%", "motion": "stretches Bi–O"}, {"frequency_cm-1": 659, "symmetry": "Au (∥ b)", "relative_intensity": 3, "raman_active": false, "kinetic_energy": "O 98%", "motion": "stretches Bi–O"}]}, "structure": {"cell": {"a": 7.776, "b": 5.505, "c": 7.778, "beta": 96.8}, "sites": [["Gd", "4e", 0.1356, 0.2311, 0.3881], ["Bi", "4e", 0.3392, 0.7276, 0.182], ["O", "4e", 0.1109, 0.5083, 0.1664], ["O", "4e", 0.1625, 0.0006, 0.115], ["O", "4e", 0.3301, 0.6007, 0.9272], ["O", "4e", 0.4214, 0.0987, 0.8188]], "relaxed_in": "r²SCAN", "starting_structure": "a guess, made by putting other elements into another crystal's structure, and relaxing or resizing it with learned potentials"}, "ground_state": {"method": "r²SCAN", "program": "dft", "energy_above_hull_meV_per_atom": 0, "magnetic_order": "antiferromagnetic", "kind_of_order_is_decided_in_this_method": false}, "notes_on_the_results": {"notes": ["The Born charges, as means over directions and each element's atoms, are 4.16 for Gd, 5.05 for Bi and −2.30 for O. A line's dipole needn't follow from the mean Born charges, since their principal values run from −3.14 to −1.26 for O.", "The remaining notes are on the crystal's structure and ground state.", "An estimate puts this formula's other structure higher. It rests on a stored DFT result in the DFT code's r²SCAN+rVV10, shifted by a fit to the scale of the DFT code's r²SCAN. Only the shift depends on a structure that a learned potential relaxed.", "The magnetic order is undecided, since the lowest states are too close to rank with confidence."]}, "run_times": {"this_property": ["r²SCAN finite-difference Γ-point phonons with their ground state (24 atoms, 72 k-points, spin-polarised): 29 min on 16 vCPUs (AMD EPYC).", "r²SCAN single point with Berry-phase polarisation, 37 runs (24 atoms, 175 k-points, spin-polarised): 55 to 99 s each on 16 vCPUs (AMD EPYC), summing to 53 min.", "HSE06 single point (24 atoms, 24 k-points, spin-polarised): 88 s on 16 vCPUs (AMD EPYC).", "HSE06 DFPT permittivity and Born charges with their ground state (24 atoms, 24 k-points, further k-points of its own for the field's response, spin-polarised): 14 min on 32 vCPUs (AMD EPYC).", "Together these used 30 vCPU-hours."]}}